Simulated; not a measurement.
{"series": "Core levels after adsorption of the halogens on β-Si₃N₄(0001) with 6.0 NH₂ and 6.0 NH per nm²", "what_changes": "the halogen", "about": "These values are gathered from the members' own records, and the series may have further members that aren't given here. A pair of members is compared in the methods that have both. The methods disagree on it if two put it in opposite orders, each by more than any stated margin, and it's otherwise too close to tell if one is within that margin. Signs are counted likewise. A percentage is null where the mean size is within the margin. Agreement between methods doesn't show that they're right.", "quantities": [{"quantity": "shift of the named atom's line from the free molecule's, in eV", "methods_and_checks": ["Plane-wave PAW DFT in VASP 6.6.1, as the difference of total energies with and without a core hole, corrected on a surface for the hole's periodic images. Each functional takes the same structure, which r²SCAN+rVV10 in our DFT code relaxed, mostly from a learned potential's proposal. Each element's binding energies are tied to one measured line, so the functionals' agreement on their size shows little, and it's their changes between members that test them. The runs have a frozen core, and on our test molecules r²SCAN's 2p shifts of Al, Si, P and S were on average 6 to 7% larger than all-electron PySCF's, by up to 0.6 eV, and some metals' were off by as large a share or more. A small shift whose initial- and final-state parts nearly cancel can be off by a larger one. A member with unlike atoms of an element gives the sort that its note names. Unless the quantity names an element, that atom can be of another element from one member to the next, as the one that binds comes first. Outside metals each face has its own zero, its vacuum level, so a change of binding energy between faces includes that of their potentials, and spectra wouldn't show it as it stands. Members can differ in their site and coverage, and their own records have the known errors."], "members": [{"member": "Cl2", "note": "2p3/2 of Cl in Cl2 (which has no bond to the surface), bonded to Cl; the mean of 1 at -5.59 and 1 at -4.33 in r²SCAN; counted from free Cl2's Cl bonded to Cl; its own record has a doubt; its sort is unchecked against measurements. At least one line's energy was slow to settle, probably as electrons drifted into a level that the hole pulls down, so every functional's value may include some or all of that transfer. At least one line's values, but for PBEsol's, are from a second start, which stops sooner, with less transfer of electrons, and where a transfer is real the first may be the better.", "HSE06": -4.81, "PBEsol": -5.0}, {"member": "Br2", "note": "3d5/2 of Br in Br2, bonded to Br, and to N of the surface; counted from free Br2's Br bonded to Br; its own record has a doubt; its sort is unchecked against measurements. Its energy was slow to settle, probably as electrons drifted into a level that the hole pulls down, so every functional's value may include some or all of that transfer. Its values, but for PBEsol's, are from a second start, which stops sooner, with less transfer of electrons, and where a transfer is real the first may be the better.", "HSE06": -3.45, "PBEsol": -3.71}]}]}